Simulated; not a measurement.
{"formula": "C12H13NO", "space_group": "P2_1", "property": "band gap under pressure", "method": {"name": "r²SCAN+rVV10, from cells of slightly less and more volume with the shape and atoms relaxed, at 0 K", "program": "dft", "known_error": "In our tests of r²SCAN on nine mostly stiff crystals without moments, the gap's dE/d ln V was on average 1.0 eV from the measured one and its dE/dP 7 meV per GPa, though a soft crystal's error per GPa can be many times that."}, "notes": ["Its molecules, chains or layers are only weakly bound to one another, so the modulus, and any slope per GPa, is rough.", "The remaining notes are on the crystal's structure and ground state.", "In a crystal of molecules, the gap in r²SCAN+rVV10 was typically 35 to 45% narrower than by G₀W₀ in our tests."], "structure": {"cell": {"a": 6.902, "b": 8.247, "c": 8.263, "beta": 100.36}, "sites": [["C", "2a", 0.0132, 0, 0.1215], ["C", "2a", 0.0032, 0.1656, 0.5446], ["C", "2a", 0.0481, 0.6077, 0.7631], ["C", "2a", 0.0841, 0.1595, 0.387], ["C", "2a", 0.1236, 0.4586, 0.0204], ["C", "2a", 0.1665, 0.1394, 0.693], ["C", "2a", 0.2439, 0.6629, 0.7917], ["C", "2a", 0.2727, 0.2056, 0.3853], ["C", "2a", 0.3137, 0.518, 0.0472], ["C", "2a", 0.3302, 0.2621, 0.6905], ["C", "2a", 0.376, 0.621, 0.9322], ["C", "2a", 0.4008, 0.27, 0.529], ["H", "2a", 0.0687, 0.7832, 0.4455], ["H", "2a", 0.1137, 0.5753, 0.4595], ["H", "2a", 0.0766, 0.3763, 0.1082], ["H", "2a", 0.1078, 0.1505, 0.8068], ["H", "2a", 0.2166, 0.8398, 0.0705], ["H", "2a", 0.2244, 0.0161, 0.6882], ["H", "2a", 0.2925, 0.7395, 0.6997], ["H", "2a", 0.2786, 0.9266, 0.2595], ["H", "2a", 0.2764, 0.3839, 0.7115], ["H", "2a", 0.3313, 0.2041, 0.2721], ["H", "2a", 0.415, 0.4822, 0.1577], ["H", "2a", 0.4573, 0.2423, 0.7876], ["H", "2a", 0.5266, 0.6642, 0.951], ["O", "2a", 0.4408, 0.836, 0.481], ["N", "2a", 0.1977, 0.9341, 0.1441]], "relaxed_in": "r²SCAN+rVV10", "starting_structure": "a measured one from the Crystallography Open Database"}, "values": {"gap_slope_with_pressure_meV_per_GPa": -138, "gap_slope_with_log_volume_eV": 1.68, "least_direct_gap_slope_with_log_volume_eV": 1.68, "hydrostatic_bulk_modulus_GPa": 12.2}, "ground_state": {"method": "r²SCAN+rVV10", "program": "dft", "energy_above_hull_meV_per_atom": 151, "band_gap_eV": 2.03, "magnetic_order": "none"}, "notes_on_the_results": {"notes": ["With 2% less and more volume (steps of 0.02 in ln V), and the shape and atoms relaxed, the pressure changes by +0.27 and −0.22 GPa, which is a bulk modulus of 12.2 GPa. Each 1% of volume changes a by 0.37%, b by 0.44% and c by 0.22%, and the angles too.", "The r²SCAN+rVV10 gap changes by −34 meV when squeezed and by +33 meV when stretched, so dE/d ln V is 1.68 eV and dE/dP is −137.8 meV per GPa.", "The gap stays direct, so the least direct gap has nearly the same slope.", "The remaining notes are on the crystal's structure and ground state.", "Its volume ends 5% smaller than in the measured structure from which it began. The calculation leaves out thermal and zero-point expansion."]}, "run_times": {"this_property": ["r²SCAN+rVV10 relaxation in a fixed cell, 9 runs (54 atoms, 90 k-points): from 25 s (1 step) to 8.0 min (11 steps) on 16 vCPUs, summing to 20 min.", "r²SCAN+rVV10 single point with band energies, 3 runs (54 atoms, 24 k-points, bands at 33 k-points): 15 to 23 s each on 16 vCPUs (Intel Xeon), summing to 56 s.", "Together these used 5.5 vCPU-hours."]}}